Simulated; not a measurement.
{"formula": "CaZrO3", "space_group": "Pnma", "property": "surface energy and band edges", "of": {"face": "(1 0 0)", "termination": "2 O, with CaO at 0.89 Å beneath it as cut"}, "method": {"name": "r²SCAN on a slab, with HSE06 for the band edges that are marked so", "program": "dft", "known_error": "In our tests on ten faces, ionisation energies were on average 0.4 eV off in HSE06 and 0.8 in r²SCAN, and up to 1.1 and 1.7 too low (MgO), and seven faces' affinities 0.3 and 0.4 eV off on average, and up to 0.9 and 1.2; the surface energy is untested."}, "notes": ["The band edges are the crystal's own, and leave out the face's states in the gap.", "The cut breaks 13.4 Ca–O (2.44 to 2.65 Å) and 8.9 Zr–O (2.10 Å) bonds per nm², for the two new faces together.", "The slab is bare and stoichiometric. A learned potential (PET-OMat) chose its cut and starting positions, from which r²SCAN relaxed it, with its middle held. A reconstruction may have been missed.", "The remaining notes are on the crystal's structure and ground state.", "The gap in r²SCAN is typically 20 to 30% too narrow, by our tests."], "caution": "The crystal's structure or ground state is in some doubt; see the notes after the results.", "structure": {"cell": {"a": 5.77, "b": 8.013, "c": 5.579}, "sites": [["Ca", "4c", 0.0516, 0.25, 0.4861], ["Zr", "4a", 0, 0, 0], ["O", "4c", 0.4583, 0.25, 0.6079], ["O", "8d", 0.2002, 0.5573, 0.6976]], "relaxed_in": "r²SCAN", "starting_structure": "a measured one from the Crystallography Open Database", "slab": {"atoms": 60, "thickness_A": 17.3, "surface_cell": {"a": 5.58, "b": 8.01, "gamma": 90.0}}}, "values": {"surface_energy_J_per_m2": 1.4, "ionisation_energy_eV": 6.73, "electron_affinity_eV": 2.15, "ionisation_energy_hse06_eV": 7.44, "electron_affinity_hse06_eV": 1.8, "gap_at_face_eV": 4.23, "filled_surface_states_above_valence_top_eV": 0.35, "tensile_surface_stress_averaged_over_directions_N_per_m": 0.5, "outer_atoms_move_out_from_slab_middle_A": {"O": -0.29}}, "ground_state": {"method": "r²SCAN", "program": "dft", "energy_above_hull_meV_per_atom": 0, "magnetic_order": "none"}, "notes_on_the_results": {"notes": ["The remaining notes are on the crystal's structure and ground state.", "Learned potentials relaxed some other structures of this formula and put them higher, and DFT didn't calculate them, so one may still be lower."]}, "run_times": {"this_property": ["The learned potential PET-OMat, first guess at the structure, which DFT may not use (20 atoms): 9 s on 4 vCPUs (Intel Xeon).", "The learned potential PET-OMat, screening and relaxations of candidate slabs, 3 runs (at most 128 atoms): from 53 s (1 face) to 5.3 min (13 faces) on 16 vCPUs, summing to 7.2 min.", "r²SCAN relaxation in a fixed cell, 6 runs (cell with vacuum): from 52 s (40 atoms, 6 k-points, 4 steps) to 3.5 min (60 atoms, 6 k-points, 6 steps) on 16 vCPUs, summing to 10 min.", "r²SCAN single point, 8 runs: from 14 s (20 atoms, 48 k-points) to 1.9 min (40 atoms, 12 k-points, cell with vacuum) on 4 vCPUs, summing to 6.5 min.", "r²SCAN single point, 5 runs (cell with vacuum): from 17 s (40 atoms, 16 k-points) to 51 s (60 atoms, 16 k-points) on 16 vCPUs (AMD EPYC), summing to 2.9 min.", "r²SCAN single point with band energies, 3 runs (60 atoms, cell with vacuum): from 2.0 min (16 k-points, bands at 28 k-points) to 2.5 min (12 k-points, bands at 22 k-points) on 16 vCPUs (AMD EPYC), summing to 6.8 min.", "r²SCAN single point with band energies, 2 runs (20 atoms, bands at 1 k-point): 12 s (24 k-points) and 14 s (36 k-points) on 4 vCPUs (Intel Xeon).", "HSE06 single point with band energies (20 atoms, 24 k-points, bands at 2 k-points): 58 s on 16 vCPUs (Intel Xeon).", "HSE06 single point, 3 runs (40 atoms, cell with vacuum): from 3.4 min (9 k-points) to 5.5 min (6 k-points) on 16 vCPUs, summing to 13 min.", "Together these used 11 vCPU-hours.", "These runs were for 3 cuts of its faces together."]}}